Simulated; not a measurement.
{"formula": "C7H7NO6Sr", "space_group": "P-1", "property": "one free layer's structure and bands, and the energy to peel it off the crystal", "method": {"name": "r²SCAN+rVV10, with HSE06 for the gap that is marked so", "program": "dft", "known_error": "In our tests its exfoliation energies lay within the wide scatter of measurements for three crystals and 35% under the one measurement for a fourth, the gaps of 11 monolayers were on average a fifth narrower than tunnelling spectra give on a substrate (which itself narrows them), and the ionisation energies of three dichalcogenides were within 0.15 eV of the usual values on a substrate, so that with the narrow gaps their affinities came out 0.4 to 0.6 eV too large, while wide-gap BN's ionisation energy was 1.5 eV too small. Those tests were all without HSE06."}, "notes": ["The layers touch through hydrogen atoms and may be held by hydrogen bonds, which hold none of the crystals in our tests.", "Here k is in the reciprocal vectors of the layer's cell.", "The layer's values leave out spin–orbit coupling.", "The shortest contact between the crystal's layers is O–H.", "The layer was relaxed with about 14 Å of vacuum between its images, keeping its symmetry, and wasn't tested for distortions or unstable vibrations. Its cell is converged to about 0.3% by its stress, with any steps made between relaxations in fixed cells.", "The space group and the ground state are the bulk crystal's, as are the sizes of the errors in the later notes, though their warnings about the method hold for the layer too.", "The remaining notes are on the crystal's structure and ground state.", "The gap in r²SCAN+rVV10 is typically 20 to 30% too narrow, by our tests."], "caution": "Some of these results are doubtful; see the notes after them.", "structure": {"free_layer": {"layer_group_in_its_standard_setting": "p-1", "cell": {"a": 7.853, "b": 8.012, "gamma": 92.41}, "columns": ["element", "x", "y", "height_Å"], "atoms": [["Sr", 0.2019, 0.5727, -1.235], ["Sr", 0.7981, 0.4273, 1.235], ["C", 0.4357, 0.9837, -1.763], ["C", 0.5727, 0.0977, -1.574], ["C", 0.547, 0.2818, -1.518], ["C", 0.6062, 0.7621, -1.415], ["C", 0.7335, 0.037, -1.332], ["C", 0.7506, 0.866, -1.23], ["C", 0.918, 0.7925, -0.913], ["C", 0.082, 0.2075, 0.913], ["C", 0.2494, 0.134, 1.23], ["C", 0.2665, 0.963, 1.332], ["C", 0.3938, 0.2379, 1.415], ["C", 0.453, 0.7182, 1.518], ["C", 0.4273, 0.9023, 1.574], ["C", 0.5643, 0.0163, 1.763], ["O", 0.2908, 0.5402, -3.811], ["O", 0.9436, 0.4698, -2.631], ["O", 0.4079, 0.3371, -1.9], ["O", 0.0515, 0.8586, -1.391], ["O", 0.6696, 0.3717, -1.048], ["O", 0.915, 0.6617, -0.191], ["O", 0.085, 0.3383, 0.191], ["O", 0.3304, 0.6283, 1.048], ["O", 0.9485, 0.1414, 1.391], ["O", 0.592, 0.6629, 1.9], ["O", 0.0564, 0.5302, 2.631], ["O", 0.7092, 0.4598, 3.811], ["N", 0.452, 0.8181, -1.698], ["N", 0.548, 0.1819, 1.698], ["H", 0.3648, 0.6331, -4.073], ["H", 0.3658, 0.4561, -3.473], ["H", 0.9535, 0.4037, -3.426], ["H", 0.8451, 0.4248, -2.128], ["H", 0.3084, 0.0264, -1.933], ["H", 0.616, 0.6276, -1.334], ["H", 0.8429, 0.1218, -1.181], ["H", 0.1571, 0.8782, 1.181], ["H", 0.384, 0.3724, 1.334], ["H", 0.6916, 0.9736, 1.933], ["H", 0.1548, 0.5752, 2.128], ["H", 0.0465, 0.5963, 3.426], ["H", 0.6342, 0.5439, 3.473], ["H", 0.6352, 0.3669, 4.073]], "relaxed_in": "r²SCAN+rVV10"}, "bulk_crystal": {"cell": {"a": 7.656, "b": 7.966, "c": 8.036, "alpha": 88.43, "beta": 71.37, "gamma": 72.68}, "sites": [["Sr", "2i", 0.1929, 0.151, 0.369], ["C", "2i", 0.1304, 0.872, 0.1738], ["C", "2i", 0.1762, 0.6948, 0.0844], ["C", "2i", 0.1825, 0.6757, 0.9114], ["C", "2i", 0.2108, 0.4854, 0.6554], ["C", "2i", 0.211, 0.5436, 0.1752], ["C", "2i", 0.2239, 0.5077, 0.8353], ["C", "2i", 0.2608, 0.3639, 0.9358], ["O", "2i", 0.0275, 0.9023, 0.3335], ["O", "2i", 0.1325, 0.6229, 0.5915], ["O", "2i", 0.201, 0.9846, 0.0864], ["O", "2i", 0.2743, 0.3331, 0.5788], ["O", "2i", 0.3518, 0.8509, 0.4703], ["O", "2i", 0.4445, 0.9351, 0.7574], ["N", "2i", 0.2533, 0.3809, 0.1033], ["H", "2i", 0.1478, 0.7902, 0.8385], ["H", "2i", 0.2021, 0.5553, 0.3124], ["H", "2i", 0.2924, 0.2313, 0.8803], ["H", "2i", 0.2794, 0.7664, 0.5071], ["H", "2i", 0.3558, 0.9411, 0.8785], ["H", "2i", 0.3782, 0.9192, 0.6766], ["H", "2i", 0.4899, 0.7836, 0.4284]], "relaxed_in": "r²SCAN+rVV10", "starting_structure": "a measured one from the Crystallography Open Database"}}, "values": {"exfoliation_energy_meV_per_Å2": 33.8, "exfoliation_energy_meV_per_atom": 49, "exfoliation_energy_without_relaxing_the_layer_meV_per_Å2": 45.0, "layer_band_gap_eV": 3.55, "layer_gap_is_direct": null, "layer_least_direct_gap_eV": 3.6, "layer_least_direct_gap_at": "a point near k = (0.3, −0.43)", "layer_band_gap_hse06_eV": 4.71, "layer_ionisation_energy_eV": 6.02, "layer_electron_affinity_eV": 2.47, "layer_magnetic_order": "none", "layer_thickness_between_outermost_nuclei_Å": 8.15, "layer_strain_when_freed_percent": {"least": -1.8, "greatest": 0.0}, "layer_spacing_in_the_crystal_Å": 6.91, "shortest_contact_between_layers_Å": 1.68}, "ground_state": {"method": "r²SCAN+rVV10", "program": "dft", "energy_above_hull_meV_per_atom": 145, "magnetic_order": "none"}, "notes_on_the_results": {"notes": ["The layer changes its shape when it's freed, with atoms moving by up to 1.2 Å.", "The layer's gap comes out indirect, with its valence top at k = (0, 0.5) and its conduction bottom at k = (0.5, −0.5), but by under 0.1 eV, too little for the method to settle.", "In HSE06, by the DFT code, at the same positions and without spin–orbit coupling, the layer's gap is 4.71 eV, direct or nearly so. The crystal's gap in HSE06 is 4.77 eV."]}, "run_times": {"this_property": ["r²SCAN+rVV10 single point, 12 runs (44 atoms): from 10 s to 14 s (both of those: 36 k-points) on 16 vCPUs (AMD EPYC), summing to 2.5 min.", "r²SCAN+rVV10 relaxation in a fixed cell, 6 runs (44 atoms): from 25 s (9 k-points, cell with vacuum, 11 steps) to 55 s (9 k-points, cell with vacuum, 16 steps) on 16 vCPUs (AMD EPYC), summing to 3.9 min.", "r²SCAN+rVV10 single point with band energies, 3 runs (44 atoms, 9 k-points, cell with vacuum): from 21 s (bands at 15 k-points) to 44 s (bands at 45 k-points) on 16 vCPUs (AMD EPYC), summing to 1.7 min.", "HSE06 single point with band energies (44 atoms, 4 k-points, bands at 3 k-points, cell with vacuum): 42 s on 32 vCPUs (AMD EPYC).", "HSE06 single point with band energies (44 atoms, 12 k-points, bands at 5 k-points): 35 s on 16 vCPUs (AMD EPYC).", "Together these used 2.7 vCPU-hours."]}}